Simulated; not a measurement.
{"formula": "Ti4Ru7Sb6", "space_group": "Im-3m", "property": "Mössbauer parameters", "of": {"nucleus": "99Ru"}, "method": {"name": "r²SCAN", "program": "dft", "known_error": "In our tests its isomer shifts missed 11 measured ones by 0.06 mm/s on average, of a range of 1.9."}, "notes": ["The parameters are for atoms at rest. Velocities are for the γ ray of 89.4 keV. The coupling is eQVzz, for the excited level's tabulated quadrupole moment Q of +231 mb (Stone, IAEA, INDC(NDS)-0833, 2021). A site's number counts its element's sites in the structure's order.", "The isomer shift is against Ru metal, from the density at the nucleus by a straight line that is fitted to the measured shifts of 11 sites. Four of those are complex ions, which we calculated in salts of our own choice. We haven't compared this nucleus's calculated couplings with measured ones.", "Spin–orbit coupling is left out, which can move the gradients at and beside Sb. In our tests it moved some heavy elements' by next to nothing, and Bi's in Bi₂Se₃ by over half."], "values": {"sites": {"Ru1": {"isomer_shift_mm_per_s": -0.6, "quadrupole_coupling_mm_per_s": 0}, "Ru2": {"isomer_shift_mm_per_s": -0.52, "quadrupole_coupling_mm_per_s": 0.03, "Vzz_1e21_V_per_m2": 0.42, "asymmetry": 0, "Vzz_axis": "along ⟨100⟩"}}, "mean_isomer_shift_mm_per_s": -0.53}, "structure": {"cell": {"a": 8.374}, "sites": [["Ti", "8c", 0.25, 0.25, 0.25], ["Ru", "2a", 0, 0, 0], ["Ru", "12d", 0.25, 0, 0.5], ["Sb", "12e", 0.3099, 0, 0]], "relaxed_in": "r²SCAN", "starting_structure": "a guess, made by putting other elements into a known structure and scaling its cell"}, "ground_state": {"method": "r²SCAN", "program": "dft", "energy_above_hull_meV_per_atom": 294, "magnetic_order": "none"}, "notes_on_the_results": {"notes": ["By Löwdin's projections, Ru1's d orbitals hold 7.75 electrons; Ru2's d orbitals hold 7.57 electrons, and dxy + dx²−y² − (dxz + dyz)/2 − dz² is +0.01, with z along the axis of Vzz. These counts move charge from anions to cations, so they compare only between sites with like neighbours, and to about 0.03 electron. A positive imbalance makes Vzz more positive, but uneven p orbitals, which aren't counted, often outweigh it."]}, "run_times": {"this_property": ["r²SCAN single point with electric field gradients (17 atoms, 9×9×9 k-mesh): 22 s on 16 vCPUs (Intel Xeon).", "r²SCAN single point with electric field gradients (17 atoms, 7×7×7 k-mesh): 32 s on 4 vCPUs (Intel Xeon).", "r²SCAN single point (17 atoms, 7×7×7 k-mesh): 49 s on 4 vCPUs (Intel Xeon).", "Together these used 11 vCPU-minutes."]}}